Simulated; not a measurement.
{"formula": "KNaCdSnS4", "space_group": "I-4", "property": "spin–orbit splittings at the band edges", "method": {"name": "r²SCAN with spin–orbit coupling", "program": "dft", "known_error": "In our tests on 11 semiconductors with no atom heavier than tellurium, r²SCAN's split-off energies were typically 5% under the measured ones (in Carrier and Wei, arXiv:cond-mat/0403409), while its gaps are usually too narrow, and its spin splittings have had only one test against measurement (Sakano et al., arXiv:1205.3005)."}, "notes": ["The bands, and so the gap, were made self-consistent with spin–orbit coupling, with no atom moved.", "The remaining notes are on the crystal's structure and ground state.", "The gap in r²SCAN+rVV10 is typically 20 to 30% too narrow, by our tests."], "structure": {"cell": {"a": 7.009, "c": 8.46}, "sites": [["K", "2a", 0, 0, 0], ["Na", "2c", 0, 0.5, 0.25], ["Cd", "2d", 0, 0.5, 0.75], ["Sn", "2b", 0, 0, 0.5], ["S", "8g", 0.193, 0.2157, 0.6504]], "relaxed_in": "r²SCAN+rVV10", "starting_structure": "a calculated one from the Open Quantum Materials Database"}, "values": {"r²SCAN_gap_without_the_coupling_eV": 2.47, "r²SCAN_gap_with_the_coupling_eV": 2.47, "valence_top_at": "Γ", "conduction_bottom_at": "Γ", "valence_spin_splitting_meV": 0, "valence_spin_splitting_coefficient_α_eV_Å": "under 0.05", "conduction_spin_splitting_meV": 0, "conduction_spin_splitting_coefficient_α_eV_Å": "under 0.05"}, "ground_state": {"method": "r²SCAN+rVV10", "program": "dft", "energy_above_hull_meV_per_atom": 11, "magnetic_order": "none"}, "notes_on_the_results": {"notes": ["Without the coupling, neither edge is a threefold level that lies clear of the other bands, so no split-off energy is given.", "Spins at the valence edge: the band's two branches lie within 1 meV of each other. Near Γ they have no splitting that is linear in k, or one with a coefficient under 0.05 eV Å. The fit gives about 0.037, which is too small to be resolved here.", "Spins at the conduction edge: the band's two branches lie within 1 meV of each other. Near Γ they have no splitting that is linear in k, or one with a coefficient under 0.05 eV Å. The fit gives about 0.009, which is too small to be resolved here."]}, "run_times": {"this_property": ["r²SCAN single point, 2 runs (8 atoms): 8 s (4×4×4 k-mesh) and 8 s (192 k-points) on 4 vCPUs.", "r²SCAN single point with band energies, 2 runs (8 atoms, 4×4×4 k-mesh): 8 s (bands at 3 k-points) and 9 s (bands at 54 k-points) on 4 vCPUs.", "r²SCAN+SOC single point with band energies (8 atoms, 4×4×4 k-mesh, with a search for the band edges over many further k-points): 14 s on 16 vCPUs (Intel Xeon).", "Together these used 5.9 vCPU-minutes."]}}